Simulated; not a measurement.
{"formula": "MnTiN2", "space_group": "I4_1/amd", "property": "orbital make-up of the electronic states", "method": {"name": "r²SCAN, with Löwdin's projections of the states", "program": "our DFT code", "known_error": "In our tests on 61 crystals, our DFT code and VASP agreed within 0.05 eV on a centre and 1 point on a share nine times in ten, but another choice of orbitals often changes a share by 10 to 60% of itself, and typically moves a centre by 0.1 eV, or by 0.3 for an early metal's d and 0.7 for a metal's p."}, "notes": ["Our DFT code projects the states on free atoms' orbitals, made orthogonal by Löwdin's method, and our own script averages over energy, so counts and shares are approximate.", "A shell's centre is the mean energy of the middle 80% of its filled states, over all its element's atoms, and its marks are the means around their 10% and 90% points. Its count includes its share of the bonds, so a formally empty shell has one too.", "What a shell has below the lowest energy that is counted, as in the 2s bands of N, O and F, is left out, so its count can be short.", "Energies are from the Fermi level, and states are counted down to −12 eV. A shell may have gaps between its marks, so its centre is a mean and needn't be a level. Weight in a distant band can pull a mark far out, and the centre too.", "Densities of states are of both spins, and are converged to about 5%, except beside narrow peaks and in dips. Those at the Fermi level are averaged over about 0.1 eV, so beside a steep edge they take in its tail.", "The rest of the states lies in shells that aren't named, such as most elements' outer s, or in no orbital, as between the atoms. Most metals' empty p shells aren't projected on, so their neighbours' counts and shares take in part of that weight.", "The remaining notes are on the crystal's structure and ground state.", "r²SCAN can give a metal moments that are too large, or that the real one lacks, and can choose the wrong order."], "values": {"filled_shells": {"Mn 3d": {"electrons_per_atom": 5.3, "centre_eV": -3.65, "lower_mark_eV": -6.3, "upper_mark_eV": -1.1}, "Ti 3d": {"electrons_per_atom": 2.3, "centre_eV": -4.39, "lower_mark_eV": -6.9, "upper_mark_eV": -0.6}, "N 2p": {"electrons_per_atom": 4.3, "centre_eV": -5.17, "lower_mark_eV": -7.1, "upper_mark_eV": -2.4}}, "states_at_the_fermi_level_per_eV_per_atom": 0.3, "mean_states_per_eV_per_atom_in_ranges_from_the_fermi_level": {"−1.5 to 0 eV": 0.29, "−0.3 to 0 eV": 0.26, "0 to 0.3 eV": 0.38, "0 to 1.5 eV": 0.61}, "shares_at_the_fermi_level_percent": {"Ti 3d": 40, "Mn 3d": 33, "N 2p": 22, "the rest": 5}, "states_at_the_fermi_level_per_eV_per_atom_of_its_element": {"Mn 3d": 0.39, "Ti 3d": 0.48, "N 2p": 0.13}}, "structure": {"origin_choice": 2, "cell": {"a": 4.181, "c": 8.744}, "sites": [["Mn", "4a", 0, 0.75, 0.125], ["Ti", "4b", 0, 0.25, 0.375], ["N", "8e", 0, 0.25, 0.1315]], "relaxed_in": "r²SCAN", "starting_structure": "a calculated one from the Alexandria database"}, "ground_state": {"method": "r²SCAN", "program": "our DFT code", "energy_above_hull_meV_per_atom": 30, "magnetic_order": "ferromagnetic"}, "notes_on_the_results": {"notes": ["Within 1.5 eV of the Fermi level the density of states, per eV and atom and averaged over about 0.1 eV, is highest (0.99) at the upper end of that range. Within 1.5 eV of the Fermi level it is lowest (0.22) at the lower end of that range."]}, "run_times": {"this_property": ["Our DFT code, r²SCAN single point with density of states (8 atoms, 10×10×10 k-mesh, 17×17×17 k-mesh for the density of states, spin-polarised): 27 s on 16 vCPUs (AMD EPYC)."]}}